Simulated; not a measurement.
{"formula": "RbAgBi2Br8", "space_group": "P-1", "property": "one free layer's structure and bands, and the energy to peel it off the crystal", "method": {"name": "r²SCAN+rVV10, with HSE06 for the gap that is marked so", "program": "dft", "known_error": "In our tests its exfoliation energies lay within the wide scatter of measurements for three crystals and 35% under the one measurement for a fourth, the gaps of 11 monolayers were on average a fifth narrower than tunnelling spectra give on a substrate (which itself narrows them), and the ionisation energies of three dichalcogenides were within 0.15 eV of the usual values on a substrate, so that with the narrow gaps their affinities came out 0.4 to 0.6 eV too large, while wide-gap BN's ionisation energy was 1.5 eV too small. Those tests were all without HSE06."}, "notes": ["The layer's other figures leave out spin–orbit coupling.", "The shortest contact between the crystal's layers is Br–Br.", "The layer was relaxed with about 14 Å of vacuum between its images, keeping its symmetry, and wasn't tested for distortions or unstable vibrations. Its cell is converged to about 0.3% by its stress, with any steps made between relaxations in fixed cells.", "The space group and the ground state are the bulk crystal's, as are the sizes of the errors in the later notes, though their warnings about the method hold for the layer too.", "The remaining notes are on the crystal's structure and ground state.", "r²SCAN+rVV10 puts Cu's and Ag's filled d levels too high, so such a compound's gap is typically 1 to 2 eV too narrow, and can close.", "With spin–orbit coupling a gap in r²SCAN+rVV10 is usually too narrow, so it needn't be nearer the real one than the gap without."], "caution": "Some of these results are doubtful; see the notes after them.", "values": {"exfoliation_energy_meV_per_Å2": 10.0, "exfoliation_energy_meV_per_atom": 57, "layer_band_gap_eV": 2.03, "layer_gap_is_direct": true, "layer_valence_top_at": "Γ", "layer_conduction_bottom_at": "Γ", "layer_band_gap_hse06_eV": 2.77, "layer_band_gap_with_spin_orbit_eV": 1.48, "layer_ionisation_energy_eV": 6.61, "layer_electron_affinity_eV": 4.58, "layer_magnetic_order": "none", "layer_thickness_between_outermost_nuclei_Å": 3.42, "layer_strain_when_freed_percent": {"least": -1.3, "greatest": 0.7}, "layer_spacing_in_the_crystal_Å": 6.11, "shortest_contact_between_layers_Å": 3.75}, "structure": {"free_layer": {"layer_group_in_its_standard_setting": "p-1", "cell": {"a": 7.886, "b": 8.565, "gamma": 92.8}, "columns": ["element", "x", "y", "height_Å"], "atoms": [["Rb", 0.0, 0.0, 0.0], ["Ag", 0.0, 0.5, 0.0], ["Bi", 0.4977, 0.742, -0.094], ["Bi", 0.5023, 0.258, 0.094], ["Br", 0.7798, 0.7355, -1.708], ["Br", 0.3767, 0.0112, -1.673], ["Br", 0.3509, 0.4757, -1.651], ["Br", 0.8205, 0.2953, -1.418], ["Br", 0.1795, 0.7047, 1.418], ["Br", 0.6491, 0.5243, 1.651], ["Br", 0.6233, 0.9888, 1.673], ["Br", 0.2203, 0.2645, 1.708]], "relaxed_in": "r²SCAN+rVV10"}, "bulk_crystal": {"cell": {"a": 6.669, "b": 7.878, "c": 8.625, "alpha": 88.26, "beta": 90.4, "gamma": 66.48}, "sites": [["Rb", "1a", 0, 0, 0], ["Ag", "1b", 0, 0, 0.5], ["Bi", "2i", 0.0049, 0.4952, 0.2585], ["Br", "2i", 0.2329, 0.7436, 0.711], ["Br", "2i", 0.2763, 0.285, 0.9983], ["Br", "2i", 0.2692, 0.2598, 0.5176], ["Br", "2i", 0.2561, 0.7006, 0.2753]], "relaxed_in": "r²SCAN+rVV10", "starting_structure": "a calculated one from the Alexandria database"}}, "ground_state": {"method": "r²SCAN+rVV10", "program": "dft", "energy_above_hull_meV_per_atom": 59, "magnetic_order": "none"}, "notes_on_the_results": {"notes": ["Where the edges lie is less sure than the gap, since other valleys may come close.", "In HSE06, by the DFT code, at the same positions and without spin–orbit coupling, the layer's gap is 2.77 eV, direct or nearly so. The crystal's gap in HSE06 is 2.22 eV.", "In the DFT code's r²SCAN+rVV10, the layer's gap is 1.48 eV with spin–orbit coupling and 2.03 eV without.", "The remaining notes are on the crystal's structure and ground state.", "The crystal's relaxation moved far from the starting structure."]}, "run_times": {"this_property": ["r²SCAN+rVV10 single point, 13 runs (12 atoms, 45 k-points): 4 to 14 s each on 16 vCPUs, summing to 1.7 min.", "r²SCAN+rVV10 single point, 3 runs (12 atoms, 9 k-points, cell with vacuum): 33 to 43 s each on 4 vCPUs (Intel Xeon), summing to 1.8 min.", "r²SCAN+rVV10 relaxation in a fixed cell, 5 runs (12 atoms, 9 k-points, cell with vacuum): from 12 s (4 steps) to 26 s (6 steps) on 16 vCPUs (Intel Xeon), summing to 95 s.", "r²SCAN+rVV10 single point with band energies, 4 runs (12 atoms, cell with vacuum): from 25 s (9 k-points, bands at 40 k-points) to 49 s (8 k-points, bands at 69 k-points) on 16 vCPUs (Intel Xeon), summing to 2.4 min.", "HSE06 single point with band energies (12 atoms, 4 k-points, bands at 5 k-points, cell with vacuum): 32 s on 32 vCPUs (Intel Xeon).", "HSE06 single point with band energies (12 atoms, 24 k-points, bands at 4 k-points): 28 s on 16 vCPUs (Intel Xeon).", "r²SCAN+rVV10+SOC single point with band energies, 2 runs (12 atoms, 9 k-points, cell with vacuum): 18 s (bands at 10 k-points) and 36 s (with a search for the band edges over many further k-points) on 16 vCPUs (Intel Xeon).", "Together these used 2.3 vCPU-hours."]}}